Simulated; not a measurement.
{"formula": "Mg5InSn4", "space_group": "P4/mmm", "property": "orbital make-up of the electronic states", "method": {"name": "r²SCAN, with Löwdin's projections of the states", "program": "our DFT code", "known_error": "In our tests on 61 crystals, our DFT code and VASP agreed within 0.05 eV on a centre and 1 point on a share nine times in ten, but another choice of orbitals often changes a share by 10 to 60% of itself, and typically moves a centre by 0.1 eV, or by 0.3 for an early metal's d and 0.7 for a metal's p."}, "notes": ["Our DFT code projects the states on free atoms' orbitals, made orthogonal by Löwdin's method, and our own script averages over energy, so counts and shares are approximate.", "A shell's centre is the mean energy of the middle 80% of its filled states, over all its element's atoms, and its marks are the means around their 10% and 90% points. Its count includes its share of the bonds, so a formally empty shell has one too.", "Energies are from the Fermi level, and states are counted down to −17 eV. A shell may have gaps between its marks, so its centre is a mean and needn't be a level. Weight in a distant band can pull a mark far out, and the centre too.", "Densities of states are of both spins, and are converged to about 5%, except beside narrow peaks and in dips. Those at the Fermi level are averaged over about 0.1 eV, so beside a steep edge they take in its tail.", "The rest of the states lies in shells that aren't named, such as most elements' outer s, or in no orbital, as between the atoms. Most metals' empty p shells aren't projected on, so their neighbours' counts and shares take in part of that weight.", "These states are calculated without spin–orbit coupling, which would split In 5p and Sn 5p.", "The remaining notes are on the crystal's structure and ground state.", "r²SCAN puts grey tin, the reference for Sn, about 0.1 eV per atom too far below white tin, the metal (against the real difference in Mehl et al., arXiv:2010.07168). So a metal's formation energy can be about 0.1 eV too high for each Sn atom, as our fit to measured intermetallics also finds, with a wide scatter. That changes its energy above the hull only where elemental Sn is a competing phase."], "structure": {"cell": {"a": 3.729, "c": 16.964}, "sites": [["Mg", "1a", 0, 0, 0], ["Mg", "2g", 0, 0, 0.2015], ["Mg", "2g", 0, 0, 0.4006], ["In", "1d", 0.5, 0.5, 0.5], ["Sn", "2h", 0.5, 0.5, 0.1003], ["Sn", "2h", 0.5, 0.5, 0.3016]], "relaxed_in": "r²SCAN", "starting_structure": "a calculated one from the Alexandria database"}, "values": {"filled_shells": {"In 5s": {"electrons_per_atom": 1.6, "centre_eV": -5.27, "lower_mark_eV": -8.2, "upper_mark_eV": -1.2}, "In 5p": {"electrons_per_atom": 2.7, "centre_eV": -3.04, "lower_mark_eV": -7.1, "upper_mark_eV": -0.6}, "Sn 5s": {"electrons_per_atom": 1.8, "centre_eV": -7.1, "lower_mark_eV": -9.5, "upper_mark_eV": -2.1}, "Sn 5p": {"electrons_per_atom": 3.3, "centre_eV": -2.94, "lower_mark_eV": -6.5, "upper_mark_eV": -0.6}}, "states_at_the_fermi_level_per_eV_per_atom": 0.42, "mean_states_per_eV_per_atom_in_ranges_from_the_fermi_level": {"−1.5 to 0 eV": 0.38, "−0.3 to 0 eV": 0.44, "0 to 0.3 eV": 0.44, "0 to 1.5 eV": 0.47}, "shares_at_the_fermi_level_percent": {"Sn 5p": 49, "In 5p": 10, "Sn 5s": 6, "In 5s": 3, "the rest": 31}, "states_at_the_fermi_level_per_eV_per_atom_of_its_element": {"In 5s": 0.13, "In 5p": 0.42, "Sn 5s": 0.067, "Sn 5p": 0.51}}, "ground_state": {"method": "r²SCAN", "program": "our DFT code", "energy_above_hull_meV_per_atom": 144, "magnetic_order": "none"}, "notes_on_the_results": {"notes": ["Within 1.5 eV of the Fermi level the density of states, per eV and atom and averaged over about 0.1 eV, is highest (0.52) at +0.90 eV. Within 1.5 eV of the Fermi level it is lowest (0.35) at −1.35 eV."]}, "run_times": {"this_property": ["Our DFT code, r²SCAN single point with density of states (10 atoms, 300 k-points, 1,296-point k-mesh for the density of states): 18 s on 16 vCPUs (AMD EPYC)."]}}